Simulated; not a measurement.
{"step": "Ta(NH3)Cl3* → TaCl3* + NH3*", "face": "ε-TaN(10-11)", "about": "Part of a network of reactions for the thermal atomic layer deposition of TaN on itself. The slab was cut from the crystal at rev-vdW-DF2's lattice (a = 5.210, c = 2.913 Å), and is 9.2 Å thick, with its lowest 58% of atoms held and N outermost. In rev-vdW-DF2 it had the lowest surface energy of 12 endings with the film's own formula, of 4 low-index faces that aren't polar, each in its smallest cell. In rev-vdW-DF2's tests of this slab with Cl, CO and an adatom, a finer k-mesh than the energies' moved an energy of adsorption by up to 0.02 eV (0.7%), a wider cell (where the site was the same) by 0.006 eV (0.3%), and more held layers by 0.03 eV (1.1%), where the percentages are of those energies' mean size. Vibrations are taken on a rigid slab, so by the reduced mass the stretch of a bond to one of its N, other than H's, can be a quarter or more too low. The film is taken to be this form of the crystal, though it may grow in another, or be amorphous.", "method": "Plane-wave PAW DFT in our DFT code. rev-vdW-DF2 made the structures and vibrations, from starts that learned potentials proposed, and r²SCAN+rVV10, optB88-vdW and RPBE are single points on those structures. optB88-vdW is close kin to rev-vdW-DF2, so their agreement shows little, and RPBE has no dispersion, so it binds large fragments too weakly. A star marks what is adsorbed. Each fragment is alone in its cell on a clean face, where a film that grows is crowded and rough. Energies are electronic, with no zero-point energy unless they say so. The slab is Ta48N48, with its lowest 56 atoms held, in a cell of 1.12 nm² by 25 Å, with a dipole correction. Its k-mesh is 2×2 shifted for structures and 3×3 shifted for energies, which are extrapolated from a Gaussian smearing of 0.2 eV. Each energy had a search for lower electronic states. rev-vdW-DF2's also tested for a magnet, and the other methods have spin only where it found one. Wavenumbers are with the slab held still, so by the reduced mass the stretch of a bond to one of its atoms is too low, by up to about half where that atom is much the lighter. Reactants and products are each at their lowest found, and apart, from runs that aren't among those timed here. Atoms count as bonded within 1.22 times the sum of their covalent radii plus 0.1 Å, and hollows of different stacking aren't told apart.", "search": "The learned potential PET-MAD began 18 scans and 40 guesses with the bonds half made, and refined the lowest, which it also tried at 24 other places. Another learned potential climbed from 32 copies of the lowest tops. DFT tried 4 of the lowest paths, and a lower one may exist. Moves between sites and conformers are taken to be faster than the step. One calculator jumped between all these structures, which is the likely cause of any warning on its trajectory's energy.", "known_errors": ["Against 15 barriers of small molecules on Ru, Rh, Ir and NiAl, derived from measurements (three are those of functionals that match molecular beams, one of them RPBE), the mean absolute error was 0.41 eV (46% of the mean size) in rev-vdW-DF2, 0.50 (55%) in r²SCAN+rVV10, 0.35 (39%) in optB88-vdW and 0.16 (18%) in RPBE. On average rev-vdW-DF2 put the 7 from the gas 0.56 eV (77%) too low, the 5 splittings on the surface 0.29 eV (31%) too low and the 3 recombinations 0.28 eV (22%) too high. In rev-vdW-DF2, 29 differences between them of over 0.2 eV (0.87 on average) were 58% off, and 86% had the right sign. So rev-vdW-DF2 missed our pass mark (0.2 eV and 25%, with differences under 50% off and 85% right in sign). RPBE met it. Trends between faces are barely tested. No measured case had a halogen, a precursor or a large ligand, or was on Mo or a silicide.", "In all 26 whole reactions that were checked against tabulated enthalpies (of metal halides, carbonyls and RuO₄), all four methods put the way from the gaseous precursor to the film too far uphill, by a mean 1.6 to 1.9 eV a molecule (47% to 57% of the mean size). Their spread doesn't show this error, and how it's shared among the steps is unknown.", "A random 162 steps were searched again on PET-MAD alone, about three times as hard and from another seed. In rev-vdW-DF2 its top was over 0.1 eV lower (about 14% of a typical barrier) in 24, and that much higher in 11. Only 10 of the lower ones were converged saddles that lead to the products, and those were at most 0.5 eV lower.", "As a test of the program alone, VASP made r²SCAN+rVV10 single points on the same structures for 1099 steps of smaller fragments without spin. Its barriers differed from our DFT code's by a mean 0.004 eV (0.6% of their mean size), and by at most 0.03."], "outcome": "The top is a saddle that was converged on DFT's forces, with a negative curvature along its mode. DFT relaxations from its two sides gave the structures before and after it. Those could stop at 0.05 eV/Å, so either may be a shelf and no true minimum.", "top_above_the_reactants_eV": {"rev-vdW-DF2": 0.92, "r²SCAN+rVV10": 0.97, "optB88-vdW": 0.92, "RPBE": 0.85, "range": "0.12 eV, 13% of their mean size (0.05 eV without RPBE)"}, "reaction_energy_eV": {"rev-vdW-DF2": -0.46, "r²SCAN+rVV10": -0.5, "optB88-vdW": -0.51, "RPBE": -0.66, "range": "0.20 eV, 38% of their mean size (0.05 eV without RPBE)", "signs": "agree"}, "rates": {"about": "By transition-state theory, at kT/h over the highest in free energy of the top and the two sides, with no tunnelling, diffusion or count of equivalent paths. Where two fragments meet, a constant is per site, and is to be multiplied by both coverages. The adsorbate's atoms vibrate harmonically on a rigid slab, with imaginary modes and those under 50 cm⁻¹ raised to that, which understates the entropy of what is loosely bound.", "°C": [200, 300, 400], "forward": {"rev-vdW-DF2_zero_point_change_to_the_top_eV": -0.04, "rev-vdW-DF2_prefactor_over_the_top_at_300_°C_per_s": "4.3e+12", "log10_rate_constant_per_s": {"rev-vdW-DF2": [3.2, 4.9, 6.1], "r²SCAN+rVV10": [2.7, 4.4, 5.7], "optB88-vdW": [3.2, 4.9, 6.1], "RPBE": [4.0, 5.5, 6.6], "range": [1.3, 1.1, 0.9], "range_without_RPBE": [0.5, 0.5, 0.4]}}, "backward": {"rev-vdW-DF2_zero_point_change_to_the_top_eV": -0.04, "rev-vdW-DF2_prefactor_over_the_top_at_300_°C_per_s": "1.4e+12", "log10_rate_constant_per_s": {"rev-vdW-DF2": [-2.2, 0.4, 2.1], "r²SCAN+rVV10": [-3.1, -0.5, 1.4], "optB88-vdW": [-2.7, -0.1, 1.7], "RPBE": [-3.6, -0.8, 1.1], "range": [1.4, 1.2, 1.0], "range_without_RPBE": [0.9, 0.9, 0.7]}}}, "in_rev-vdW-DF2": {"apart": {"Ta(NH3)Cl3*": "Ta to 2 N and 5 Ta; Cl to 1 Ta (×2); Cl to 2 Ta", "TaCl3*": "Ta to 1 N and 3 Ta; Cl to 1 Ta (×2)", "NH3*": "N to 1 Ta"}, "along_the_path": {"before": {"eV_against_the_top_on_the_structures_mesh": -0.39, "parting_Ta1–N5_Å": 2.28, "bonded": "Ta to 2 N and 4 Ta; Cl to 2 Ta (×2)"}, "top": {"eV_against_the_top_on_the_structures_mesh": 0.0, "parting_Ta1–N5_Å": 2.63, "bonded": "Ta to 2 N and 5 Ta; Cl to 2 Ta; Cl to 1 Ta; N to 1 Ta"}, "after": {"eV_against_the_top_on_the_structures_mesh": -1.34, "parting_Ta1–N5_Å": 4.18, "bonded": "Ta to 2 N and 4 Ta; Cl to 2 Ta (×2); N to 1 Ta"}}, "at_the_top": {"bonds_to_the_slab_Å": {"Ta1–N(s)": [2.1, 2.19], "Ta1–Ta(s)": [2.61, 3.18, 3.5, 3.62, 3.64], "Cl2–Ta(s)": [2.54, 2.88], "Cl4–Ta(s)": [2.71], "N5–Ta(s)": [2.69]}, "own_bonds_Å": {"Ta1–Cl2": 2.72, "Ta1–Cl3": 2.41, "Ta1–Cl4": 2.48, "Ta1–N5": 2.63, "N5–H6": 1.03, "N5–H7": 1.03, "N5–H8": 1.04}, "bader_charge_e": -0.14, "bader_charges_e": {"Ta1": 1.76, "Cl2": -0.65, "Cl3": -0.64, "Cl4": -0.66, "N5": -1.15, "H6": 0.41, "H7": 0.37, "H8": 0.42}, "work_function_eV": {"clean": 4.28, "with_it": 4.28}, "d_band_centre_of_the_bonded_atoms_when_clean_eV": 0.92, "largest_move_of_a_slab_atom_Å": 0.14, "wavenumbers_cm-1": "202i 53 79 88 99 122 138 145 155 158 169 180 237 246 266 301 477 575 1176 1548 1592 3187 3296 3398", "structure_Å": "Ta1 0.00 0.00 1.07; Cl2 2.19 -1.58 1.42; Cl3 -0.79 -0.92 3.16; Cl4 1.59 1.78 1.77; N5 -1.65 1.79 2.07; H6 -1.14 2.66 2.26; H7 -2.66 1.99 2.04; H8 -1.56 1.15 2.89; Ta(s) -0.96 -0.26 -1.34; Ta(s) 1.01 -2.89 -0.85; Ta(s) 1.01 2.35 -0.81; N(s) 1.11 0.29 -0.80; Ta(s) 3.27 -0.29 -0.49; Ta(s) -2.08 2.32 -0.53; N(s) -0.47 -1.80 0.11"}}, "run_times": ["a search for a fragment's poses with the learned potential PET-MAD (104 atoms): 563 s on 16 vCPUs (AMD EPYC).", "a search for a step's saddles with the learned potential PET-MAD (104 atoms): 1,705 s on 16 vCPUs (AMD EPYC).", "rev-vdW-DF2 search for a saddle and its ends in our DFT code, with the learned potential PET-MAD choosing the steps, 2 runs (104 atoms): 1,701 to 1,754 s each on 16 vCPUs (AMD EPYC, Intel Xeon).", "rev-vdW-DF2 relaxation of a slab in our DFT code (96 atoms): 72 s on 16 vCPUs (AMD EPYC).", "rev-vdW-DF2 single point on a slab in our DFT code, with a search for lower electronic states, 3 runs (96 to 104 atoms): 51 to 1,028 s each on 16 vCPUs (AMD EPYC, Intel Xeon).", "r²SCAN+rVV10 single point on a slab in our DFT code, with a search for lower electronic states, 2 runs (96 to 104 atoms): 375 to 514 s each on 16 vCPUs (Intel Xeon).", "optB88-vdW single point on a slab in our DFT code, with a search for lower electronic states, 2 runs (96 to 104 atoms): 78 to 147 s each on 16 vCPUs (AMD EPYC, Intel Xeon).", "RPBE single point on a slab in our DFT code, with a search for lower electronic states, 2 runs (96 to 104 atoms): 103 to 153 s each on 16 vCPUs (Intel Xeon).", "searches for saddles and their ends with a learned potential, and not DFT (104 atoms): 11 s on one shared H100.", "rev-vdW-DF2 force constants of an adsorbate by finite differences in our DFT code, 2 runs (104 atoms): 585 to 704 s each on 16 vCPUs (AMD EPYC)."]}